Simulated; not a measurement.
{"formula": "RbZnBe3F9", "space_group": "P-6c2", "property": "point defect", "of": {"defect": "interstitial Be"}, "method": {"name": "HSE06 supercell at one k-point, with the atoms held where r²SCAN left them after a search in PBEsol, and corrected for its size", "program": "VASP 6.6.1, with our DFT code for the band gap and the permittivities, and pydefect 0.10.1 for the correction"}, "notes": ["Charges from +2 to 0 were calculated, in a supercell of 84 atoms whose images lie 9.7 Å apart. There, at one mean-value k-point, away from Γ, VASP relaxed seven defect structures with PBEsol, and then, with r²SCAN, the best at each charge that the defect held. A relaxation stops, often at its first step in the second functional, once it is predicted to gain under 4 meV more in the first or 8 meV in the second, and that gain is counted. One that runs out of steps may have up to 50 meV left. The size correction (after Kumagai and Oba) uses a static permittivity of 4.3 to 5.1 by axis.", "Each charge's spin was chosen at a k-point that splits degenerate levels, and in PBEsol unless another came close there, so a higher one may be the true one. Only its likeliest places were calculated, so a lower one may have been missed. Only the nearest neighbours are listed, so longer bonds may be left out.", "The remaining notes are on the crystal's structure and ground state.", "The gap of a halide in r²SCAN is typically 25 to 35% too narrow, by our tests."], "caution": "Some of these results are doubtful; see the notes after them.", "structure": {"cell": {"a": 6.675, "c": 9.674}, "sites": [["Rb", "2a", 0, 0, 0], ["Zn", "2c", "1/3", "2/3", 0], ["Be", "6k", 0.4561, 0.0559, 0.25], ["F", "6k", 0.4249, 0.2766, 0.25], ["F", "12l", 0.0817, 0.4213, 0.1192]], "relaxed_in": "r²SCAN", "starting_structure": "a calculated one from the Materials Project"}, "values": {"host_band_gap_eV": 8.8, "stable_charges": [2, 1, 0], "further_charges_may_be_stable": true, "transition_levels": [{"charges": "+2/+1", "above_valence_band_eV": 5.71, "below_conduction_band_eV": 3.1}, {"charges": "+1/0", "above_valence_band_eV": 8.63, "below_conduction_band_eV": 0.17}]}, "ground_state": {"method": "r²SCAN", "program": "our DFT code", "energy_above_hull_meV_per_atom": 0, "magnetic_order": "none"}, "notes_on_the_results": {"notes": ["VASP then ran HSE06 on three of the defect's structures and on the perfect cell, with the atoms held. Those are the states that were stable in r²SCAN or might become so, and the hybrid hasn't tested any other charge. The valence-band top is the perfect cell's highest level, moved by r²SCAN's step from its k-point to the true top, and the gap of 8.8 eV is HSE06's by our DFT code.", "As the Fermi level rises through the gap, the defect's charge goes from +2 to +1, then 0. (+2/+1) lies 5.71 eV above the valence-band top and 3.10 eV below the conduction-band bottom. (+1/0) lies 8.63 eV above the valence-band top and 0.17 eV below the conduction-band bottom. No negative state was found to be stable in the gap.", "Counting from the valence-band top, the study from r²SCAN's energies, in the same gap, has (+2/+1) at 5.66 eV; (+1/0) at 8.61 eV.", "At a charge of +2, it has 4 F at 1.53 to 1.62 Å, and one F atom has moved 1.6 Å towards it. At a charge of +1, with one unpaired electron and 66% of the atoms' spin on one Zn, it has 4 F at 1.54 to 1.61 Å, and 2 F atoms have moved 1.1 to 1.4 Å off their sites. At a charge of 0, it has 12 F at 2.83 to 2.96 Å and 6 Be at 3.02 Å.", "No run was made at a negative charge, since the search stops where PBEsol shows no level of the defect's own for more electrons, so such a state isn't ruled out.", "HSE06 often makes so wide a gap too narrow, by a few tenths of an eV or, in the widest, by over 2 eV, so levels may lie further from one edge or both than is given, and one just inside the true gap may be missed."], "on_the_method": {"known_error": "This sort of defect wasn't checked systematically, but donors' levels deeper than 0.1 eV were 0.3 eV from measured ones on average, and anion vacancies' 0.5 eV."}}, "run_times": {"this_property": ["Our DFT code, r²SCAN single point (28 atoms, 48 k-points): 18 s on 4 vCPUs (Intel Xeon).", "Our DFT code, HSE06 single point with band energies (28 atoms, 18 k-points, bands at 1 k-point): 59 s on 16 vCPUs (Intel Xeon).", "Our DFT code, r²SCAN single point with band energies (28 atoms, 75 k-points, bands at 4 k-points): 26 s on 4 vCPUs (Intel Xeon).", "Our DFT code, r²SCAN DFPT Γ-point phonons, permittivity and Born charges with their ground state (28 atoms, 48 k-points, further k-points of its own for the field's response): 1.8 min on 16 vCPUs (Intel Xeon).", "pydefect, finite-size charge corrections, 9 runs: 2 to 4 s each on 4 vCPUs, summing to 26 s.", "Its runs, timed or not, include those on the perfect crystal, and the semilocal search for the defect's structures."]}}